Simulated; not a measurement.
{"formula": "Mg(BF4)2", "space_group": "C2/m", "property": "relaxed structure and formation energy", "method": {"name": "r²SCAN+rVV10", "program": "dft", "known_error": "On crystals of molecules or chains in our tests, it missed measured formation enthalpies by 0.07 eV per atom and volumes by 3% on average; but in 131 F-rich crystals, r²SCAN+rVV10, mostly without a U, made every volume smaller than the measured one, by 6% on average. Its competing phases and elements may have used any of our builds. Put on one zero, their energies agreed within 0.13 meV per atom in nine of ten, but about one magnetic run in fifty ended in another state."}, "notes": ["A learned potential took the relaxation's first steps, and DFT finished it. No distortion of lower symmetry was looked for, except any that an order of spins or orbitals brings, so the crystal may be unstable against one.", "The hull is built from a list of measured and predicted phases of these elements, in the same method. Most of those were relaxed by a learned potential and then loosely by DFT, which in a few left the potential's cell as it was.", "A label such as F1 counts that element's sites, in the structure's order.", "The formation energy is relative to hcp Mg, α-rhombohedral B and F₂ molecules.", "The gap of a halide in r²SCAN+rVV10 is typically 25 to 35% too narrow, by our tests."], "values": {"formation_energy_eV_per_atom": -3.255, "energy_above_hull_meV_per_atom": 62, "cohesive_energy_eV_per_atom": 5.21, "band_gap_eV": 9.25, "gap_is_direct": true, "least_direct_gap_eV": 9.25, "density_g_per_cm3": 2.66, "volume_Å3_per_atom": 11.23, "magnetic_order": "none", "dimensions_of_bonding": 1, "is_polar": false, "nearest_neighbours_Å": {"B–F": 1.34, "Mg–F": 1.96}, "neighbours": {"Mg": "6 F (2 at 1.96 and 4 at 2.03 Å) [MgF₆ octahedron, angles 66 to 114°]", "B": "4 F (1 at 1.34, 1 at 1.42 and 2 at 1.43 Å)", "F1": "1 B at 1.42 Å and 1 Mg at 1.96 Å", "F2": "1 B at 1.34 Å", "F3": "1 B at 1.43 Å and 1 Mg at 2.03 Å"}, "lowest_mixture_of_other_formulas": [{"formula": "Mg(BF4)F", "space_group": "C2/c", "share_of_atoms": 0.636, "formation_energy_eV_per_atom": -3.419, "structure_is_from": "Alexandria"}, {"formula": "BF3", "space_group": "P2_1/c", "share_of_atoms": 0.364, "formation_energy_eV_per_atom": -3.015, "structure_is_from": "the Materials Project"}], "energy_above_that_mixture_meV_per_atom": 18}, "structure": {"cell": {"a": 9.257, "b": 5.852, "c": 4.64, "beta": 100.54}, "sites": [["Mg", "2a", 0, 0, 0], ["B", "4i", 0.1965, 0, 0.6639], ["F", "4i", 0.1537, 0, 0.3534], ["F", "4i", 0.3435, 0, 0.7425], ["F", "8j", 0.1273, 0.1894, 0.7775]], "relaxed_in": "r²SCAN+rVV10", "before_relaxation": {"source": "a calculated one from the Alexandria database", "space_group": "C2/m", "cell": {"a": 9.677, "b": 6.073, "c": 4.729, "beta": 100.35}, "sites": [["Mg", "2a", 0, 0, 0], ["B", "4i", 0.1905, 0, 0.6636], ["F", "4i", 0.1475, 0, 0.356], ["F", "4i", 0.3324, 0, 0.7364], ["F", "8j", 0.1241, 0.1845, 0.7798]]}}, "notes_on_the_results": {"notes": ["Through its 6 F, Mg shares edges with 2 B, and corners with 2 B. Through its 4 F, B shares an edge with 1 Mg, and a corner with 1 Mg.", "The strongest bonds, judged by their lengths, form chains, and the shortest contact between those is F–F at 2.85 Å.", "The crystal lies 62 meV per atom above another structure of this formula, one built by analogy with a form of BaB₂F₈, in space group P-3m1. That structure has a formation energy of −3.317 eV per atom and 11.2 Å³ per atom, and is listed with 11 atoms in its primitive cell. On its own mesh of k-points, that structure's gap is 9.3 eV in r²SCAN+rVV10.", "No moments survive from a start with parallel spins.", "The band gap is direct, at Γ."]}, "run_times": {"relaxation_and_ground_state": ["The learned potential PET-MAD, first guess at the structure, which DFT may not use (11 atoms): 12 s on 4 vCPUs (AMD EPYC).", "r²SCAN+rVV10 single point (11 atoms, 64 k-points, spin-polarised): 9 s on 4 vCPUs (AMD EPYC).", "r²SCAN+rVV10 relaxation, 2 runs (11 atoms): 8 s (324 k-points, 2 steps) and 11 s (64 k-points, 9 steps) on 16 vCPUs (AMD EPYC).", "r²SCAN+rVV10 single point with band energies (11 atoms, 72 k-points, bands at 149 k-points): 6 s on 16 vCPUs (AMD EPYC).", "r²SCAN+rVV10 single point with band energies (11 atoms, 72 k-points, bands at 5 k-points): 6 s on 4 vCPUs (AMD EPYC).", "Together these used 8.5 vCPU-minutes."]}}